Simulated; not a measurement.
{"material": "amorphous Sb₃₄Se₃₇S₂₉", "family": "infrared chalcogenide glasses", "design": {"base": "Se", "second": "S", "second_percent": 29, "third": "Sb", "third_percent": 34, "fourth": null, "fourth_percent": 0}, "nominal_atomic_percent": {"S": 29.0, "Sb": 34.0, "Se": 37.0}, "method": "One cell of this glass. A learned potential (a NEP) made a melt of about 100 atoms at 1400 K. The DFT code then cooled it on r²SCAN+rVV10's own forces, from 1200 to 300 K at 14 K/ps under 0.3 GPa, at Γ, with large-core PAW datasets, a cutoff of 300 eV, a smearing of 0.15 eV, steps of 7 fs and a loose convergence of the electrons. It then relaxed the atoms and the volume at 0 K, with its usual datasets. One cell's values scatter about the glass's. The load was chosen to bring six trial glasses near their measured densities when a learned potential cooled them. So fast a quench leaves more disorder than a real glass has, and the composition may really crystallise or unmix. The DFT code calculated the cells in r²SCAN+rVV10 at Γ, without spin. A cell counts as relaxed if no force is over 0.15 eV/Å. A learned potential proposes how the ions follow a strain or a field, and directions in which it slides are pinned. That can leave one cell's modulus a fifth too high. The moduli are Voigt's averages, an upper bound. Neighbours are counted within 0.4 Å of the sum of their covalent radii but not across four-membered rings, and their means are over the atoms. The mean bond length averages each kind of bond's median. The formation energy is from the elements' crystals, in the same build and at the same cutoff but on their own k-meshes, with no correction. The electrons' responses are plain r²SCAN's. ε∞ and the Born charges are by perturbation theory, on a shifted 2×2×2 mesh. The spectrum is the DFT code's, of independent electrons on a 2×2×2 mesh, with the empty bands raised by HSE06's shift. Tauc's line is fitted where α is 100,000 to 400,000 per cm. The index is at 1550 nm, from that spectrum alone. The index leaves out the defects' absorption, below the Tauc gap or under 0.25 eV in r²SCAN. From that cut up to the foot of the range of Tauc's fit, or to 0.2 eV above the cut if that is higher, ε₂ is capped by a curve of Tauc's form, (1 − cut/E)², which is scaled to meet the spectrum there, so that ε₂ falls to zero with no step. That shape is a choice. The cut, and the share of ε₂ that the cap keeps, are the whole glass's. A nearly gapless cell's index can be a fifth from the others'. In plain r²SCAN this cell's gap is 1.34 eV at Γ, but 1.27 eV on the spectrum's mesh, so a gap at Γ overstates its band gap.", "check_against_measurements": "None of these values has been checked against measurements.", "atoms_in_the_cell": {"S": 29, "Sb": 34, "Se": 37}, "density_g_per_cm3": 4.474, "youngs_modulus_gpa": null, "mean_coordination": 2.38, "mean_bond_length_angstrom": 2.525, "formation_energy_ev_per_atom": -0.16, "static_dielectric_constant": 17.977, "refractive_index": 2.833, "tauc_gap_ev": 1.672, "bulk_modulus_gpa": null, "shear_modulus_gpa": null, "electronic_dielectric_constant": 8.191, "hse06_gap_between_levels_at_gamma_ev": 1.781, "failures": [], "structure_relaxed_by_dft": {"cubic_cell_side_angstrom": 14.368, "positions_angstrom": {"S": [[0.663, 1.873, 13.536], [14.017, 8.034, 5.344], [1.32, 2.448, 2.837], [10.739, 4.218, 3.741], [13.165, 11.518, 3.849], [8.613, 12.41, 10.237], [4.482, 3.477, 7.422], [9.974, 2.981, 11.72], [5.768, 9.09, 13.033], [0.265, 5.245, 12.566], [10.209, 0.969, 8.637], [7.704, 10.211, 7.79], [2.681, 7.68, 14.198], [5.443, 12.322, 14.092], [8.633, 3.728, 6.976], [6.382, 7.164, 9.253], [2.29, 12.991, 12.247], [1.75, 6.029, 3.245], [5.959, 1.636, 1.804], [1.159, 13.901, 5.289], [2.337, 10.843, 9.487], [11.223, 8.439, 3.113], [10.258, 12.167, 6.934], [5.109, 7.385, 2.06], [8.241, 6.318, 9.248], [13.681, 11.087, 7.868], [12.446, 1.295, 4.188], [7.521, 4.757, 5.583], [3.755, 11.706, 0.736]], "Sb": [[13.177, 13.984, 5.922], [11.517, 2.335, 13.544], [1.217, 9.522, 7.705], [5.926, 1.824, 6.248], [0.418, 12.327, 9.788], [4.672, 13.102, 11.81], [1.139, 12.249, 3.48], [1.515, 7.294, 12.051], [1.743, 2.334, 7.407], [13.645, 5.573, 7.872], [9.32, 6.1, 4.343], [2.287, 1.222, 0.907], [11.057, 5.887, 12.225], [4.656, 2.762, 9.835], [11.751, 2.227, 10.098], [2.078, 3.56, 12.349], [9.204, 13.132, 12.645], [2.27, 10.724, 13.354], [6.838, 13.818, 2.539], [11.671, 3.052, 5.73], [7.916, 12.122, 6.198], [1.012, 4.48, 1.515], [8.647, 9.803, 11.084], [12.578, 10.417, 1.677], [12.908, 8.821, 10.627], [10.825, 13.026, 9.202], [11.713, 9.06, 5.399], [6.809, 1.441, 13.873], [6.052, 7.903, 6.832], [4.849, 6.801, 13.396], [3.237, 8.689, 4.384], [13.726, 6.922, 3.166], [10.371, 13.34, 3.832], [7.998, 4.808, 1.19]], "Se": [[5.563, 9.973, 4.431], [7.874, 4.136, 9.032], [4.27, 9.958, 11.666], [4.03, 1.17, 4.585], [5.71, 14.103, 7.827], [3.313, 4.027, 0.294], [1.152, 4.249, 9.075], [4.481, 1.293, 12.645], [10.394, 7.032, 6.47], [13.39, 11.105, 11.653], [12.382, 8.032, 13.028], [4.817, 13.356, 4.175], [8.579, 6.976, 12.425], [6.685, 1.104, 9.455], [3.661, 6.212, 11.086], [2.715, 1.073, 9.514], [10.374, 13.631, 1.173], [0.261, 8.887, 1.664], [6.885, 3.973, 13.364], [11.463, 4.523, 8.825], [5.467, 10.221, 7.871], [8.388, 0.601, 4.334], [9.918, 1.593, 1.111], [9.799, 10.664, 13.234], [11.12, 4.887, 0.203], [8.887, 11.15, 3.91], [2.537, 10.765, 5.843], [3.621, 7.017, 6.332], [6.56, 8.991, 2.452], [8.367, 7.301, 0.392], [13.964, 4.298, 5.637], [11.525, 14.065, 12.189], [5.881, 5.452, 2.793], [14.191, 12.261, 0.198], [0.09, 14.035, 1.728], [13.765, 1.085, 7.962], [10.594, 9.123, 9.507]]}}, "notes_on_the_results": {"why_null": "Values of youngs_modulus_gpa, bulk_modulus_gpa and shear_modulus_gpa that aren't known to be sound are left out."}, "run_times": ["melt and quench on a learned NEP in LAMMPS, and an anneal on PET-MAD-S 1.6, of which only 4 hot melts are used here, 6 runs (100 atoms): 720 to 967 s each on 4 vCPUs (Intel Xeon).", "r²SCAN+rVV10 dynamics in the DFT code, for one of a quench's four stages, 16 runs (100 atoms): 242 to 426 s each on one H100.", "r²SCAN+rVV10 relaxation, 4 runs (100 atoms): 123 to 382 s each on 8 vCPUs (AMD EPYC).", "r²SCAN optical spectrum and HSE06 levels in the DFT code, 4 runs (100 atoms): 103 to 142 s each on 16 vCPUs (AMD EPYC).", "r²SCAN+rVV10 elastic constants in the DFT code, with the ions' moves proposed by the learned potential PET-MAD-S 1.6, 4 runs (100 atoms): 155 to 325 s each on 16 vCPUs (AMD EPYC, Intel Xeon).", "r²SCAN response to a field in the DFT code, 4 runs (100 atoms): 20 to 25 s each on one H100.", "r²SCAN+rVV10 force constants in the DFT code, along moves proposed by the learned potential PET-MAD-S 1.6, 4 runs (100 atoms): 140 to 276 s each on 16 vCPUs (AMD EPYC, Intel Xeon)."]}